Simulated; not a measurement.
{"formula": "CoIn3", "space_group": "P4_2/mnm", "property": "a calculation that gave no result", "of": {"calculation": "a core-hole calculation", "settings": {"element": "Co", "functional": "hse06"}}, "method": {"name": "a core-hole calculation in HSE06, for the crystal as relaxed in r²SCAN", "program": "dft"}, "caution": "The crystal's structure or ground state is in some doubt; see the notes after the results.", "structure": {"cell": {"a": 6.808, "c": 7.074}, "sites": [["Co", "4f", 0.1529, 0.1529, 0], ["In", "4c", 0, 0.5, 0], ["In", "8j", 0.3458, 0.3458, 0.2581]], "relaxed_in": "r²SCAN", "starting_structure": "a measured one from the Crystallography Open Database"}, "ground_state": {"method": "r²SCAN", "program": "dft", "energy_above_hull_meV_per_atom": 0, "magnetic_order": "none"}, "notes_on_the_results": {"notes": ["The supercell needed more memory than a run is given here.", "The remaining notes are on the crystal's structure and ground state.", "Learned potentials relaxed some other structures of this formula and put them higher, and DFT didn't calculate them, so one may still be lower."]}, "run_times": {"this_calculation": ["HSE06 single point (16 atoms, 150 k-points): 6.5 min on 16 vCPUs (AMD EPYC).", "HSE06 ΔSCF core-level binding energy from a ground state and a spin-polarised core-hole run, out of memory (32 atoms, 75 k-points): 10 s on 32 vCPUs (AMD EPYC).", "Together these used 1.8 vCPU-hours."]}}